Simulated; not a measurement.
{"film": "amorphous In–Ga–Sn–Zn oxide (In:Ga:Sn:Zn = 2:1:1:2)", "defect": "one added H", "series": "Added H atoms in amorphous In–Ga–Sn–Zn oxide (In:Ga:Sn:Zn = 2:1:1:2), from site to site", "method": "Plane-wave PAW DFT in our DFT code, at the one k-point (¼, ¼, ¼) and at the film's own fixed lattice. r²SCAN found the structures, with the middle of a smooth cutoff at 330 eV in the searches and then at 540 eV. HSE06, DD-PBE0 and HISS are single points at those structures, at 510 eV. DD-PBE0 has 1/ε∞ = 0.259 of exact exchange, by the film's calculated ε∞, and HISS is a double range-separated hybrid. An even number of electrons was relaxed without spin, and then tested for a lower magnetic state in r²SCAN, but in the hybrids only at saddles with a narrow gap. \"HSE06, relaxed\" is no single point, but has each structure converged again in HSE06. At each charge DFT relaxed starting structures about the site, and for a full shell that stayed there a learned potential proposed more. The lowest form at the site was taken, which needn't be the lowest in the cell. Where hops were searched, it then settled, step by step, into any lower minimum that it reaches with its electrons kept, either over less than 0.2 eV or, if that minimum is no hop away, by a way no higher than its lowest hop. Values are for the settled form unless they say otherwise. H was searched throughout one sphere, of radius 3.5 Å about an O, so its forms lie at different places. At +1 it's a hydroxyl. At −1 it was searched as H⁻ on metal, and separately as a hydroxyl beside two electrons that metals trap within 4.2 Å of the H, and a level takes the lower of those in each method unless it says otherwise. That second search mostly began by drawing two metals together as the O between them made way, or by making room for a lone pair on any Sn, Sb or Ge. It had no learned potential, hops or settling, so how fast its form arises is unknown, and charge 0 wasn't started from it. A formation energy has the Fermi level at the conduction edge, counts O from ½O₂ and H from ½H₂ at rest, and has Kumagai and Oba's correction for a charge's images. A level (q/q′) is the Fermi level at which those charges tie. Levels are counted from the same method's conduction edge in the perfect cell, with its atoms at rest, so a negative one is in the gap and a positive one in the band. That edge is at Γ, from a 2×2×2 mesh. Electrons that spread over more than a quarter of the atoms are the band's, and give no value. Atoms' shares and charges, lengths and harmonic wavenumbers are r²SCAN's. A free energy adds the ideal gas and three modes for each atom that comes or goes, and no other change in the film's vibrations or edges. To see whether the glass itself had relaxed, each full shell's form was undone, with any missing O put back in the best of up to 25 holes. A form one hop away wasn't, and may include such a gain. It's the end of one of the lowest few hops, and others may end lower. A metal counts as bonded to O and to H within 2.65 and 2.45 Å for In, 2.35 and 2.2 Å for Ga, 2.6 and 2.35 Å for Sn and 2.5 and 2.25 Å for Zn. A bond to O is broken or made if it passes that by 0.15 Å on both sides. Coordinates are in Å from the O, the vacant site, the H or the middle of two H.", "film's_making": "The film is modelled by 6 cubic and periodic cells of 145 atoms, with no surface and no hydrogen of their own. They're fully oxidised (In at +3, Ga at +3, Sn at +4, Zn at +2), so no cation dopes them, and they have no carriers. A learned potential cooled each from a melt, at 30 K/ps from 1,900 to 700 K, at no pressure. Its cations began mixed at random, and cells so small can't show whether they would separate. 1 more of this film's cells was dropped for beginning to crystallise. r²SCAN relaxed the cells to zero pressure, though a cube keeps a shear stress, mostly of 1 to 2 GPa, and aged them: it put a vacancy (neutral, and +2) or a proton at each O, or a hydride beside each metal atom, relaxed, undid that and relaxed again, and kept forms that were over 0.04 eV lower with no O–O or metal–metal bond. A wider search can still find lower ones. A sputtered or ALD film isn't made so, and its structure may differ.", "known_errors": "A random sample of defects was repeated, across some tens of amorphous oxides of In or Sn with various other cations. At the same structures, 34 r²SCAN levels differed in VASP by 0.03 eV, and 70 formation energies by 0.05 (root mean squares; 2 and 4% of the gap). From each method's conduction edge, 136 levels lay on average 0.53 eV higher in r²SCAN than in the RPA with G₀W₀'s edge, and 0.38 higher in HSE06 (20 and 14% of G₀W₀'s gap). DD-PBE0's and HISS's differed from the RPA's by 2 and 4% of it (root mean squares), though their gaps are 19 and 23% wider. None of those was a one-electron level, or that of a hydroxyl's own search. At 16 sites in ten oxides with other cations than In, Ga and Zn, about 50% more starts were added to r²SCAN's search for a hydroxyl at −1. Fourteen kept their energy within 0.05 eV. One came out 0.09 eV higher, and one 0.74 lower, which lowers its level by about a third of r²SCAN's gap. The following tests are of the same methods in amorphous In–Ga–Zn oxides. At 34 sites r²SCAN's search was repeated with twice the effort and another seed. Of their 60 forms, 49 kept their energy within 0.05 eV. Seven came out lower, by up to 0.4 eV (about 30% of r²SCAN's gap), and four higher, by up to 0.75. Forms in five compositions were relaxed again in cells eight times as large, in r²SCAN at the lower cutoff and with no new search. Some bare vacancies then gave their electrons to the band, and fell by 0.4 to 1.5 eV (30% of r²SCAN's gap or more), so the small cell can hold forms that a film wouldn't. They were all three neutral ones whose filled level lay within 0.3 eV of the conduction edge, three of 13 from there to 0.7, and seven of nine at +1 within 0.6, but none of 13 deeper forms. With electrons kept at the defect, 39 levels moved by 0.05 eV (root mean square; 4% of that gap), and 81 formation energies by 0.06, but 20 others, in which more than five atoms move over 0.5 Å, by 0.18 (15%). Those tests were made before the hydroxyl was searched at −1. With about twice the starts its energy stayed within 0.05 eV at 17 of 24 sites, fell at six, by up to 0.3 eV (about 25% of r²SCAN's gap), and rose at one, by 0.4. A site then also starts from the whole cell's other minima, which lowered about one in eight, by a median of 0.3 eV and up to 1.2. Others may be missed by as much. In cells eight times as large, 20 forms with two electrons trapped beside one H were relaxed again too. Five of the nine whose filled level lay over r²SCAN's conduction edge or within 0.3 eV of it gave them to the band, but none of 11 deeper ones. With their electrons kept, their levels moved by 0.05 eV (root mean square; 3% of r²SCAN's gap). With the hydroxyl, 13 r²SCAN levels differed in VASP by 0.02 eV (2% of the gap), and 11 lay on average 0.57 eV over the RPA's, HSE06's 0.36 over, DD-PBE0's 0.04 under and HISS's 0.06 over (19, 12, 1 and 2% of G₀W₀'s gap). The correction for images puts its whole charge at the H, which by a model of two point charges lowers its level by about 0.02 eV.", "lab_check": "Nothing that this method gives for defects in this film has been checked against measurements. Against six measured amorphous oxides with Sn or Mg, HSE06's gaps were on average 31% too narrow, and HISS's and DD-PBE0's 12 and 15% off (root mean squares). What follows is of the same method in oxides of In, Ga and Zn alone. We found no measured thermodynamic level or formation energy of this defect in an amorphous film, so those and their trends with composition are unchecked. r²SCAN and HSE06 make H a shallow donor in crystalline ZnO, In₂O₃ and β-Ga₂O₃, as H or muonium is observed to be, while DD-PBE0 and HISS put its (+1/−1) level 0.3 eV under β-Ga₂O₃'s conduction edge. In dense amorphous InGaZnO₄ each method makes the lowest H⁺ stabler than the lowest H⁻ up to the conduction edge, in all eight cells, and in HSE06 no neutral atom was stable at any of 58 sites, as measured carriers and muons imply. A hydroxyl beside two trapped electrons, which was searched after that check, is stabler than the cell's lowest H⁺ at the edge in one of them in DD-PBE0 and HISS, and in none in r²SCAN or HSE06. With no bar set, H⁻'s filled level there (at the 50 or so sites where it stood out from the valence band) was on average 27% shallower in HSE06 than a measured state that grows with H but may be OH's, and 3 to 6% deeper in HISS and DD-PBE0. Five of hydrogen's harmonic wavenumbers in crystalline ZnO and In₂O₃ were 5.3% from measured ones in r²SCAN (root mean square, with the stretches' anharmonicity taken out), which just misses our bar of 5%. HSE06's gap of amorphous InGaZnO₄ is 21% under measured ones, and DD-PBE0's and HISS's are 8 to 9% over.", "cell": {"atoms": "In20 Ga10 Sn10 Zn20 O85", "side_Å": 12.18, "film's_density_g/cm³": 6.36}, "site": "cell 4, site 119, an O that was chosen at random, apart from its cell's others", "cell's_gap_eV": {"r²SCAN": 1.27, "HSE06": 2.37, "DD-PBE0": 3.15, "HISS": 3.29, "HSE06, relaxed": 2.43}, "calculated_static_permittivity_in_the_correction": 14.9, "charges": [{"charge": "+1", "starting_structures": "60, of which 16 went to another place or bonding", "hydrogen_is": "a hydroxyl", "hydrogen": [{"nearest_O_Å": 1.025, "next_O_Å": 1.48, "between_those_O_Å": 2.47, "nearest_O's_metals": "In at 2.20 Å (5 O), In at 2.24 Å (6 O), In at 2.28 Å (6 O)", "Bader_charge_e": 0.62}], "from_the_chosen_site_Å": 1.45, "film's_change": {"furthest_move": "In by 0.39 Å", "bonds_broken": "1 In–O"}, "atoms_within_3.5_Å_xyz": "H 0.00 0.00 0.00; O 0.39 0.65 0.69; O -0.91 -0.64 -0.97; In 0.06 2.18 -0.85; Zn -0.20 -2.33 -0.24; In -0.59 -0.31 2.52; In 2.45 0.02 1.29; O 2.66 -0.18 -0.86; O -1.42 -2.01 1.35; O 1.60 -1.89 1.32; O -2.25 1.75 -0.29; Ga -0.67 -0.35 -2.78; In -2.86 -0.38 -0.09; O -0.13 1.44 -2.73; Zn -1.75 2.27 1.56; O -2.70 0.22 2.05", "H's_wavenumbers_cm⁻¹": [2576, 1334, 1012], "formation_energy_eV": {"r²SCAN": -0.9, "HSE06": -0.75, "DD-PBE0": -0.42, "HISS": -0.4, "HSE06, relaxed": -0.72}, "of_which_the_images'_correction_in_r²SCAN_eV": 0.11}, {"charge": "0", "searched_without": "any start from the hydroxyl beside trapped electrons, which with one electron may be a form too, and the lowest", "starting_structures": "2, of which 2 gave electrons to the conduction band", "no_form": "r²SCAN found none here, and the hybrids weren't tried."}, {"charge": "−1", "searched_as": "H⁻ on metal", "starting_structures": "45, of which 7 went to another place or bonding and 12 gave electrons to the conduction band", "hydrogen_is": "H on metal", "hydrogen": [{"nearest_O_Å": 2.398, "its_metals": "Ga at 1.54 Å (3 O)", "Bader_charge_e": -0.41}], "from_the_chosen_site_Å": 3.0, "film's_change": {"furthest_move": "Zn by 1.16 Å", "move_over_0.5_Å": "1 Zn, 3 O and 1 Ga", "bonds_broken": "1 In–O, 1 Ga–O and 2 Zn–O", "bonds_made": "1 In–O and 3 Zn–O"}, "atoms_within_3.5_Å_xyz": "H 0.00 0.00 0.00; Ga 0.14 1.52 0.22; O 0.75 -2.00 -1.09; O -0.04 -1.12 2.24; In 1.48 -1.87 0.88; O -2.29 -1.05 -0.48; O 1.85 1.92 -0.38; Sn -2.00 -0.87 1.67; O -2.18 1.10 1.28; O -0.69 0.09 -2.72; O -0.96 2.53 -0.89; Sn -1.09 -1.79 -1.99; O 0.26 2.21 1.93; O 2.49 -0.18 1.69; Zn 1.15 0.72 2.91; In 2.60 0.95 -2.09", "H's_wavenumbers_cm⁻¹": [2036, 738, 705], "highest_filled_Kohn–Sham_level_with_over_8%_on_H,_where_near_or_over_the_valence_edge_eV": {"HSE06": -2.08, "DD-PBE0": -2.86, "HISS": -2.99, "HSE06, relaxed": -2.13}, "formation_energy_eV": {"r²SCAN": 1.66, "HSE06": 1.61, "DD-PBE0": 1.26, "HISS": 1.28, "HSE06, relaxed": 1.57}, "of_which_the_images'_correction_in_r²SCAN_eV": 0.07, "a_lower_form_one_hop_away": {"hop": "from H on metal to a hydroxyl", "barrier_in_r²SCAN_eV": 0.97, "formation_energy_eV": {"r²SCAN": 1.5, "HSE06": 1.4, "DD-PBE0": 1.08, "HISS": 1.22, "HSE06, relaxed": 1.34}}, "to_add_for_a_free_energy_eV": {"for its H, against 0.05 bar of H₂": {"100 °C": 0.33}}}, {"charge": "−1", "searched_as": "a hydroxyl beside two trapped electrons", "starting_structures": "103, of which 66 gave electrons to the conduction band, 16 went to another place or bonding and 7 trapped their charge elsewhere in the film", "hydrogen_is": "a hydroxyl", "hydrogen": [{"nearest_O_Å": 1.03, "next_O_Å": 1.46, "between_those_O_Å": 2.45, "nearest_O's_metals": "Sn at 2.05 Å (6 O), In at 2.22 Å (5 O), In at 2.58 Å (6 O)", "Bader_charge_e": 0.61}], "trapped_electrons": {"of_the_highest_filled_level": "Sn with 3 O has 31% (and gains 1.00 e)"}, "from_the_chosen_site_Å": 2.03, "film's_change": {"furthest_move": "O by 2.02 Å", "move_over_0.5_Å": "4 O and 2 In", "bonds_broken": "2 In–O, 1 Sn–O and 2 Zn–O", "bonds_made": "2 In–O, 2 Ga–O and 1 Zn–O"}, "atoms_within_3.5_Å_xyz": "H 0.00 0.00 0.00; O -0.96 -0.33 -0.14; O 1.13 0.69 0.59; In -0.62 1.51 1.63; Ga 1.87 0.95 -1.09; Sn -0.73 -2.28 0.45; O 0.55 0.78 -2.33; O 1.24 -2.24 0.50; In -1.37 -0.24 -2.32; Zn 2.21 -0.71 1.49; O -1.68 -0.20 2.48; O -0.96 -2.35 -1.92; O 3.08 -0.36 -1.45; O 1.20 -0.71 3.18", "H's_wavenumbers_cm⁻¹": [2462, 1289, 1162], "trapped_electrons'_Kohn–Sham_level_eV": {"r²SCAN": -0.1, "HSE06": -0.65, "DD-PBE0": -1.36, "HISS": -1.15, "HSE06, relaxed": -0.75}, "formation_energy_eV": {"r²SCAN": 2.0, "HSE06": 1.76, "DD-PBE0": 1.43, "HISS": 1.55, "HSE06, relaxed": 1.73}, "of_which_the_images'_correction_in_r²SCAN_eV": 0.08, "relaxed_at_+1,_in_r²SCAN_at_the_lower_cutoff": {"over_the_form_given_at_+1_eV": 0.84, "film's_furthest_atom_from_its_first_place_Å": 0.85}}], "level_(+1/−1)_from_the_conduction_edge_eV": {"r²SCAN": 1.28, "HSE06": 1.18, "DD-PBE0": 0.84, "HISS": 0.84, "HSE06, relaxed": 1.15}, "that_level_with_each_form_at_−1_eV": {"searched as H⁻ on metal": {"r²SCAN": 1.28, "HSE06": 1.18, "DD-PBE0": 0.84, "HISS": 0.84, "HSE06, relaxed": 1.15}, "searched as a hydroxyl beside two trapped electrons": {"r²SCAN": 1.45, "HSE06": 1.26, "DD-PBE0": 0.93, "HISS": 0.97, "HSE06, relaxed": 1.22}}, "that_level_with_the_lower_forms_one_hop_away_eV": {"r²SCAN": 1.2, "HSE06": 1.08, "DD-PBE0": 0.75, "HISS": 0.81, "HSE06, relaxed": 1.03}, "stable_charge_at_the_conduction_edge,_before_any_hop": {"r²SCAN": "+1", "HSE06": "+1", "DD-PBE0": "+1", "HISS": "+1", "HSE06, relaxed": "+1"}, "those_methods_agree_on_it": true, "notes": ["In the second form at −1, in r²SCAN, the highest filled level lies over the conduction edge or within 0.3 eV of it, so in a larger cell the band may take its electrons.", "In the second form at −1, a start whose charge was trapped further off, and so doesn't count as this defect's, lay 1.0 eV lower in the search."], "note_on_the_runs": "A run of rough relaxations has up to four, with the time of all and the steps of the longest.", "run_times": ["rough r²SCAN relaxations of a search, in our DFT code, 61 runs (145 to 146 atoms): 55 to 2,988 s each on 4 vCPUs (AMD EPYC, Intel Xeon).", "relaxations with a learned potential, and not DFT, 2 runs (146 atoms): 5 to 7 s each on one shared H100.", "r²SCAN relaxation and single point, in our DFT code, 5 runs (145 to 146 atoms): 146 to 347 s each on 8 vCPUs (AMD EPYC, Intel Xeon).", "single points in HSE06, DD-PBE0, HISS, with the search for lower states, in our DFT code (146 atoms): 474 s on 16 vCPUs (AMD EPYC).", "HSE06 relaxation and single point, in our DFT code (146 atoms): 469 s on 16 vCPUs (Intel Xeon).", "r²SCAN force constants by finite differences, in our DFT code, 3 runs (146 atoms): 147 to 310 s each on 8 vCPUs (AMD EPYC).", "single points in HSE06, DD-PBE0, HISS, with the search for lower states, in our DFT code, 3 runs (145 to 146 atoms): 44 to 96 s each on one H100.", "HSE06 relaxation and single point, in our DFT code, 3 runs (145 to 146 atoms): 26 to 33 s each on one H100.", "the molecule H₂ in each method, in our DFT code (2 atoms): 61 s on one H200.", "single points in r²SCAN, HSE06, DD-PBE0, HISS, with the search for lower states, in our DFT code (145 atoms): 113 s on one H100.", "single points in HSE06, with the search for lower states, in our DFT code (145 atoms): 35 s on one H100."]}